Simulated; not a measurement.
{"formula": "PdSe", "space_group": "P4_2/m", "property": "surface energy and work function", "of": {"face": "(1 2 1)", "termination": "Se, with Se at 0.19 Å and Pd at 0.47 Å beneath it as cut"}, "method": {"name": "r²SCAN on a slab", "program": "dft", "known_error": "In our r²SCAN tests, work functions were 0.2 eV too low on average and up to 0.7 (37 faces of 16 crystals), and five elements' mean surface energies within 21% of measurement; compounds' are untested."}, "notes": ["The surface stress is rough: in our test on one face of a metal, it went from 0.8 to 1.9 N/m with the mesh and the thickness.", "The cut breaks 8.7 Pd–Se (2.44 to 2.48 Å) bonds per nm², for the two new faces together.", "The slab is bare and stoichiometric. A learned potential (PET-OMat) chose its cut and starting positions, from which r²SCAN relaxed it. A reconstruction may have been missed, and no other thickness was tried."], "caution": "Some of these results are doubtful; see the notes after them.", "values": {"surface_energy_J_per_m2": 0.73, "work_function_eV": null, "tensile_surface_stress_averaged_over_directions_N_per_m": 0.3, "outer_atoms_move_out_from_slab_middle_A": {"Se": -0.12}}, "structure": {"cell": {"a": 6.789, "c": 6.96}, "sites": [["Pd", "2c", 0, 0.5, 0], ["Pd", "2e", 0, 0, 0.25], ["Pd", "4j", 0.4683, 0.2599, 0], ["Se", "8k", 0.1935, 0.3077, 0.229]], "relaxed_in": "r²SCAN", "starting_structure": "a calculated one from the Materials Project", "slab": {"atoms": 64, "thickness_A": 11.1, "surface_cell": {"a": 9.72, "b": 11.86, "gamma": 88.8}}}, "ground_state": {"method": "r²SCAN", "program": "dft", "energy_above_hull_meV_per_atom": 0, "magnetic_order": "none"}, "notes_on_the_results": {"notes": ["The crystal has next to no gap, but the slab has one of 0.34 eV, and its Fermi level is taken at the middle of that. So its levels are unreliable, and aren't given as values.", "The remaining notes are on the crystal's structure and ground state.", "The ground state's bands, in r²SCAN, touch or overlap only slightly, and that functional can close a real gap."]}, "run_times": {"this_property": ["The learned potential PET-OMat, first guess at the structure, which DFT may not use (16 atoms): 11 s on 4 vCPUs (AMD EPYC).", "The learned potential PET-OMat, screening and relaxations of candidate slabs, 4 runs (at most 112 atoms): from 65 s (1 face) to 8.6 min (13 faces) on 16 vCPUs, summing to 14 min.", "r²SCAN relaxation in a fixed cell, 5 runs (cell with vacuum): from 2.1 min (32 atoms, 36 k-points, 9 steps) to 6.4 min (64 atoms, 18 k-points, 8 steps) on 16 vCPUs (AMD EPYC), summing to 20 min.", "r²SCAN single point, 9 runs: from 51 s (16 atoms, 640 k-points) to 3.6 min (64 atoms, 32 k-points, cell with vacuum) on 16 vCPUs (AMD EPYC), summing to 17 min.", "r²SCAN single point with band energies (64 atoms, 30 k-points, bands at 14 k-points, cell with vacuum): 2.7 min on 16 vCPUs (AMD EPYC).", "Together these used 14 vCPU-hours.", "These runs were for 5 cuts of its faces together."]}}